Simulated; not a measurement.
{"formula": "Cs2NaSmCl6", "space_group": "Fm-3m", "property": "orbital make-up of the electronic states", "method": {"name": "r²SCAN+rVV10, with Löwdin's projections of the states", "program": "our DFT code", "known_error": "In our tests on 61 crystals, our DFT code and VASP agreed within 0.05 eV on a centre and 1 point on a share nine times in ten, but another choice of orbitals often changes a share by 10 to 60% of itself, and typically moves a centre by 0.1 eV, or by 0.3 for an early metal's d and 0.7 for a metal's p."}, "notes": ["Our DFT code projects the states on free atoms' orbitals, made orthogonal by Löwdin's method, and our own script averages over energy, so counts and shares are approximate.", "A shell's centre is the mean energy of the middle 80% of its filled states, over all its element's atoms, and its marks are the means around their 10% and 90% points. Its count includes its share of the bonds, so a formally empty shell has one too.", "Energies are from the valence-band top, and states are counted down to −17 eV. A shell may have gaps between its marks, so its centre is a mean and needn't be a level. Weight in a distant band can pull a mark far out, and the centre too.", "The shares of the highest filled and the lowest empty state are means over any states that are degenerate with them. Those within 0.3 eV can differ, since a flatter band nearby can outweigh that state.", "The rest of the states lies in shells that aren't named, such as most elements' outer s, or in no orbital, as between the atoms. Most metals' empty p shells aren't projected on, so their neighbours' counts and shares take in part of that weight.", "The empty d shell of Cs isn't projected on, so the other atoms' shares take in part of that weight.", "The d shell of Sm is wide enough to take in part of the neighbours' states, so its weight in the filled states can be too high.", "These states are calculated without spin–orbit coupling, which would split Cs 5p.", "The remaining notes are on the crystal's structure and ground state.", "Sm is calculated as trivalent, with its 4f electrons held in the core, so their moment and levels are left out. Its PAW file is pslibrary's, regenerated with an added f projector that was set by agreement with VASP.", "The gap in r²SCAN+rVV10 is usually too narrow, but the 4f levels that are left out, above all Pr's and Tb's, can really lie inside a wide gap, and make the real one narrower still."], "values": {"filled_shells": {"Cs 5p": {"electrons_per_atom": 6.0, "centre_eV": -5.85, "lower_mark_eV": -5.9, "upper_mark_eV": -5.8}, "Sm 5d": {"electrons_per_atom": 1.7, "centre_eV": null, "lower_mark_eV": null, "upper_mark_eV": -1.1}, "Cl 3p": {"electrons_per_atom": 5.6, "centre_eV": -0.92, "lower_mark_eV": -1.9, "upper_mark_eV": -0.2}}, "shares_within_0.3_eV_of_the_valence_band_top_percent": {"Cl 3p": 99, "the rest": 1}, "shares_within_0.3_eV_of_the_conduction_band_bottom_percent": {"Sm 5d": 79, "Cl 3p": 10, "the rest": 11}, "shares_of_the_highest_filled_state_percent": {"Cl 3p": 100}, "shares_of_the_lowest_empty_state_percent": {"Sm 5d": 75, "Cl 3p": 10, "the rest": 15}}, "structure": {"cell": {"a": 10.742}, "sites": [["Cs", "8c", 0.25, 0.25, 0.25], ["Na", "4a", 0, 0, 0], ["Sm", "4b", 0.5, 0.5, 0.5], ["Cl", "24e", 0.2511, 0, 0]], "relaxed_in": "r²SCAN+rVV10", "starting_structure": "a calculated one from the Materials Project"}, "ground_state": {"method": "r²SCAN+rVV10", "program": "our DFT code", "energy_above_hull_meV_per_atom": 0, "magnetic_order_without_4f_moments": "none"}, "notes_on_the_results": {"notes": ["Part of Sm 5d lies far down, among the s bands, which pull its lower mark down to −13.1 eV, and can pull its centre too, which comes out at −3.08 eV, so neither is given as a value.", "The highest energy at which Cs 5p holds most of the states is −5.77 eV, and the next band begins 3.15 eV above that."]}, "run_times": {"this_property": ["Our DFT code, r²SCAN+rVV10 single point with density of states (10 atoms, 4×4×4 k-mesh, 9×9×9 k-mesh for the density of states): 9 s on 16 vCPUs (AMD EPYC)."]}}